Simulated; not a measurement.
{"formula": "La2Ti2SiO9", "space_group": "C2/m", "property": "point defect", "of": {"defect": "Al on Si's site"}, "method": {"name": "HSE06 supercell at one k-point, with the atoms held where r²SCAN left them after a search in PBEsol, and corrected for its size", "program": "VASP 6.6.1, with our DFT code for the band gap and the permittivities, and pydefect 0.10.1 for the correction"}, "notes": ["Charges from +3 to −1 were calculated, in a supercell of 84 atoms whose images lie 9.6 Å apart. There, at one mean-value k-point, away from Γ, VASP relaxed 18 defect structures with PBEsol, and then, with r²SCAN, the best at each charge that the defect held. A relaxation stops, often at its first step in the second functional, once it is predicted to gain under 4 meV more in the first or 8 meV in the second, and that gain is counted. One that runs out of steps may have up to 50 meV left. The size correction (after Kumagai and Oba) uses a static permittivity of 26 to 40 by axis.", "The remaining notes are on the crystal's structure and ground state.", "In a wide-gap oxide of Ti, V, Nb, Ta, Mo or W, the gap in r²SCAN is typically 0 to 15% below the measured edge of absorption, by our tests."], "caution": "Some of these results are doubtful; see the notes after them.", "values": {"stable_charges": null, "transition_levels": null}, "structure": {"cell": {"a": 17.025, "b": 5.744, "c": 7.66, "beta": 111.09}, "sites": [["La", "4i", 0.1057, 0, 0.6947], ["La", "4i", 0.2114, 0, 0.3042], ["Ti", "4g", 0, 0.2412, 0], ["Ti", "4i", 0.4187, 0, 0.5523], ["Si", "4i", 0.3382, 0, 0.0208], ["O", "4h", 0, 0.2783, 0.5], ["O", "4i", 0.0242, 0, 0.1779], ["O", "4i", 0.2451, 0, 0.8695], ["O", "4i", 0.3463, 0, 0.2368], ["O", "4i", 0.4726, 0, 0.814], ["O", "8j", 0.1169, 0.2576, 0.0126], ["O", "8j", 0.1605, 0.2604, 0.4819]], "relaxed_in": "r²SCAN", "starting_structure": "a measured one from the Crystallography Open Database"}, "ground_state": {"method": "r²SCAN", "program": "our DFT code", "energy_above_hull_meV_per_atom": 0, "magnetic_order": "none"}, "notes_on_the_results": {"notes": ["VASP then ran HSE06 on five of the defect's structures and on the perfect cell, with the atoms held. Those are the states that were stable in r²SCAN or might become so, and the hybrid hasn't tested any other charge. The valence-band top is the perfect cell's highest level, moved by r²SCAN's step from its k-point to the true top, and the gap of 4.3 eV is HSE06's by our DFT code.", "Its levels in HSE06 aren't settled, since not every run finished soundly.", "Counting from the valence-band top, the study from r²SCAN's energies, in the same gap, has (+2/0) at 0.89 eV; (0/−1) at 0.94 eV. Not all of that study's levels are settled.", "These further numbers aren't settled. By HSE06's own states, at +2, +1, 0 and −1, (+2/−1) lies 0.99 eV above the valence-band top."], "on_the_method": {"known_error": "Only two deep acceptors' levels were checked, which were 0.06 and 0.13 eV deeper than measured."}}, "run_times": {"this_property": ["Our DFT code, r²SCAN single point (28 atoms, 36 k-points): 7 s on 16 vCPUs (AMD EPYC).", "Our DFT code, HSE06 single point with band energies (28 atoms, 16 k-points, bands at 2 k-points): 2.2 min on 16 vCPUs (AMD EPYC).", "Our DFT code, r²SCAN single point with band energies (28 atoms, 60 k-points, bands at 4 k-points): 20 s on 4 vCPUs (AMD EPYC 9R45).", "Our DFT code, r²SCAN DFPT Γ-point phonons, permittivity and Born charges with their ground state (28 atoms, 36 k-points, further k-points of its own for the field's response): 93 s on 16 vCPUs (AMD EPYC).", "pydefect, finite-size charge corrections, 22 runs: 2 to 3 s each on 4 vCPUs, summing to 51 s.", "Its runs, timed or not, include those on the perfect crystal, and the semilocal search for the defect's structures."]}}